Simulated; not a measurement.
{"material": "amorphous SiO₂/largely crystalline HfO₂ with an oxide layer of 75% Pa and 25% B", "family": "dipole layers between amorphous silica and largely crystalline hafnia", "design": {"dopant": "B", "codopant": "Pa", "share": 75}, "added_cations_1e14_per_cm2": {"B": 1.81, "Pa": 5.44}, "method": "Learned potentials made this structure. NEP89 quenched the two films, and PET-MAD relaxed them, and then, with every mass set to 25 u, melted the middle of the stack at 5000 K, held it at 3200 K for 4.5 ps, cooled it to 1400 K in 9 ps and then to 100 K, and relaxed it. r²SCAN at 500 eV (PAW, Γ point, dipole correction) then relaxed it for up to 12 steps, towards 0.12 eV/Å. Atoms tagged 0 stayed where the potentials put them, and those tagged 2 moved as one body. The undoped stacks' and crystalline oxides' values were calculated beforehand in the DFT code, with the same PAW files. A threshold shift is the vacuum step of a blank, which is the same stack with a layer of HfO₂, less this stack's.", "check_against_measurements": "This method missed its check: for six elements, differences between mean shifts were 0.32 V off, where 0.25 was allowed and predicting no change gives 0.44. That supports a large change's direction, and not its size. The other quantities are unchecked. No measured shift was compared for B. No measured shift was compared for Pa.", "limits": "There is no silicon channel, gate metal or fixed charge, and the layer was put at the interface by hand. The potentials have no explicit long-range electrostatics. PET-MAD's energies favour large dipoles more than r²SCAN's do, so it probably exaggerates differences between layers. The slab's free faces can set its gap. The melt's height is fixed by an assumed volume for each oxide, which the added thickness mostly repeats.", "note": "This is one small glass. Its step scatters from glass to glass by 0.6 to 1.2 V, depending on the layer, so only the mean of many is a prediction. A state's shares are as the DFT code divides it among the atoms, and another division would give other shares.", "zero_of_the_shifts": "The blank only adds HfO₂ to HfO₂, which should shift nothing, yet its vacuum step lies 0.26 ± 0.05 V from that of the stack with no layer, for an unknown cause. So the zero of these shifts is unsure by about that much, and those from the blank were mostly more negative than the measured ones. This layer's mean shift is negative from the blank and positive from the stack with no layer, so the calculation doesn't show which way it moves a threshold.", "threshold_shift_of_all_cells_V": {"mean": -0.244, "standard_error": 0.064, "cells": 126, "mean_from_the_stack_with_no_layer": 0.022}, "r2SCAN": {"vacuum_step_hafnia_less_silica_eV": -0.03, "slab_gap_eV": 2.97, "highest_filled_state_shares": {"O": 0.93, "Si": 0.0, "Hf": 0.04, "Pa": 0.02, "B": 0.0}, "lowest_empty_state_shares": {"O": 0.16, "Si": 0.0, "Hf": 0.01, "Pa": 0.83, "B": 0.0}, "threshold_shift_V": -1.614, "largest_force_left_eV_per_angstrom": 0.094, "dopants": {"B": {"effective_coordination_number": 2.93, "oxygen_bond_angstrom": 1.374, "share_of_its_oxygens_on_Si": 0.0, "share_of_its_oxygens_on_Hf": 0.67}, "Pa": {"effective_coordination_number": 5.89, "oxygen_bond_angstrom": 2.206, "share_of_its_oxygens_on_Si": 0.17, "share_of_its_oxygens_on_Hf": 0.63}}, "Si_O_Si_bridges": 44, "oxygens_on_one_Si": 7, "O_O_bonds": 0}, "structure_from_the_learned_potentials": {"cell_angstrom": [10.5, 10.5, 29.0], "elements": "O Si Si O O Si Si O O Si O O Si O O O O O Si O O O O O O O O O Si O O Si O O O Si Si O O O Si O O O Si O O Si O O Si Si Si O Si O O O O Si O O Si Si Si O Si Si O O O O O O Hf O Hf Hf O O O O Hf Hf O Hf O O O O O O Hf Hf O O Hf Hf O O Hf O O Hf Hf O O O O Hf Hf O O Hf O O Hf O O O O O Hf O O Hf O Hf O Hf O O O O Hf O O O Hf O O O O Hf O O Pa O B O Pa B O O O O O Pa Pa O Pa O O O O Pa O O O O", "tags": "01110100000101101000111101010101000000001111011110100011100101011101100111221122212122111222121122112212222111121121112212121211122222121122112111111111111111111111111111", "positions_angstrom": [[0.079, 10.281, 7.398], [1.701, 1.738, 12.169], [6.739, 7.215, 12.289], [0.832, 3.496, 9.506], [1.404, 2.57, 7.194], [6.202, 3.298, 8.712], [5.028, 10.358, 6.762], [2.867, 2.865, 5.084], [10.083, 4.404, 7.417], [9.795, 4.608, 5.806], [2.537, 8.238, 8.166], [10.332, 4.06, 17.106], [1.362, 2.436, 5.572], [9.369, 9.76, 11.528], [4.283, 0.161, 10.657], [9.0, 10.304, 5.238], [7.753, 7.727, 11.11], [5.268, 10.115, 8.341], [1.043, 3.939, 7.994], [8.203, 4.44, 5.455], [8.667, 9.244, 9.073], [5.969, 8.52, 12.881], [8.497, 0.68, 16.326], [0.737, 9.172, 9.733], [4.459, 1.349, 6.458], [1.861, 7.423, 15.162], [0.972, 0.906, 5.182], [4.836, 8.108, 9.972], [0.024, 10.211, 5.76], [0.802, 5.623, 12.391], [4.045, 9.175, 6.229], [4.434, 1.755, 10.936], [6.815, 3.069, 7.238], [0.403, 8.743, 5.239], [2.076, 5.134, 7.599], [9.358, 0.05, 8.45], [3.682, 5.298, 7.821], [0.218, 3.483, 5.045], [10.279, 6.094, 5.356], [7.656, 1.917, 5.119], [4.437, 6.635, 10.579], [0.936, 8.142, 12.085], [7.603, 6.404, 13.37], [8.725, 3.002, 10.03], [0.621, 7.326, 5.979], [5.682, 6.211, 11.517], [2.906, 2.253, 11.158], [5.29, 9.66, 9.892], [6.747, 10.03, 10.53], [2.228, 7.192, 5.768], [0.478, 9.479, 11.324], [4.264, 2.882, 5.93], [7.805, 0.562, 5.984], [8.265, 0.832, 7.529], [7.983, 4.237, 10.786], [5.173, 2.376, 9.485], [6.822, 4.47, 9.57], [6.435, 10.212, 5.979], [4.238, 3.925, 7.187], [1.488, 6.726, 11.495], [4.31, 6.599, 7.067], [1.139, 6.64, 9.886], [3.308, 7.849, 6.777], [10.243, 2.497, 10.199], [1.104, 7.871, 8.84], [10.082, 1.04, 9.516], [7.058, 3.302, 5.667], [8.138, 9.189, 10.621], [4.156, 5.509, 9.368], [5.545, 3.432, 5.05], [0.199, 7.421, 7.563], [7.46, 3.699, 12.208], [9.675, 7.27, 20.326], [2.084, 1.973, 13.7], [4.223, 3.771, 22.429], [0.341, 3.774, 23.903], [5.892, 9.005, 19.784], [5.504, 9.745, 14.356], [5.638, 5.526, 21.946], [3.109, 5.521, 22.141], [2.783, 0.27, 23.952], [7.339, 0.843, 14.194], [6.887, 2.02, 23.529], [0.364, 5.701, 19.807], [8.36, 5.522, 22.141], [6.888, 9.02, 23.53], [6.682, 6.661, 16.326], [4.446, 0.288, 20.308], [9.012, 5.361, 11.17], [8.032, 7.27, 23.953], [5.592, 3.774, 23.901], [5.636, 2.024, 21.944], [3.504, 3.672, 18.478], [1.638, 9.019, 23.531], [0.641, 4.464, 14.602], [2.122, 5.237, 18.661], [1.638, 5.52, 23.532], [4.224, 7.272, 22.43], [3.931, 8.724, 14.946], [7.058, 9.444, 15.488], [1.637, 2.02, 23.529], [0.342, 0.274, 23.903], [5.229, 4.533, 14.226], [9.475, 3.771, 22.429], [9.474, 7.273, 22.43], [0.341, 7.276, 23.905], [0.387, 2.025, 21.946], [3.389, 3.838, 16.381], [9.643, 0.2, 20.272], [5.29, 5.288, 16.101], [6.188, 5.339, 19.863], [3.11, 9.02, 22.141], [10.128, 3.835, 20.233], [3.124, 2.052, 15.388], [8.033, 0.27, 23.952], [1.718, 7.299, 20.154], [8.393, 0.199, 18.49], [4.473, 3.789, 20.283], [2.782, 7.268, 23.954], [3.109, 2.023, 22.14], [7.151, 1.858, 18.168], [8.359, 9.022, 22.141], [3.099, 0.336, 18.608], [2.784, 3.77, 23.955], [1.914, 8.95, 18.22], [9.473, 0.272, 22.428], [7.014, 0.208, 20.069], [5.914, 1.951, 19.839], [7.955, 5.261, 18.237], [4.223, 0.272, 22.428], [5.591, 0.275, 23.902], [0.389, 5.526, 21.947], [8.36, 2.022, 22.139], [5.591, 7.274, 23.905], [0.456, 8.968, 19.756], [0.388, 9.024, 21.945], [9.619, 9.054, 18.195], [5.34, 2.079, 12.187], [6.888, 5.52, 23.531], [5.638, 9.024, 21.946], [6.964, 7.217, 19.666], [7.054, 3.622, 20.095], [8.034, 3.77, 23.954], [0.389, 1.926, 19.848], [1.621, 0.187, 19.981], [4.918, 5.329, 18.224], [8.398, 3.276, 17.17], [1.394, 0.173, 11.868], [7.728, 0.167, 15.371], [9.548, 6.394, 15.418], [3.191, 7.311, 18.569], [3.156, 7.703, 15.403], [3.755, 6.786, 16.332], [10.493, 6.592, 17.96], [4.414, 9.124, 18.365], [2.065, 2.409, 18.942], [9.74, 1.784, 18.251], [0.908, 5.678, 16.21], [8.222, 7.316, 17.591], [6.373, 3.601, 16.342], [9.42, 5.231, 13.453], [4.793, 1.187, 14.784], [2.569, 0.814, 16.709], [4.493, 7.268, 20.278], [7.073, 9.143, 18.069], [6.446, 2.874, 13.966], [3.123, 6.709, 11.503], [8.405, 3.664, 14.758], [4.534, 1.921, 18.31], [0.29, 2.464, 11.727]]}, "structure_after_r2SCAN": {"cell_angstrom": [10.5, 10.5, 29.0], "elements": "O Si Si O O Si Si O O Si O O Si O O O O O Si O O O O O O O O O Si O O Si O O O Si Si O O O Si O O O Si O O Si O O Si Si Si O Si O O O O Si O O Si Si Si O Si Si O O O O O O Hf O Hf Hf O O O O Hf Hf O Hf O O O O O O Hf Hf O O Hf Hf O O Hf O O Hf Hf O O O O Hf Hf O O Hf O O Hf O O O O O Hf O O Hf O Hf O Hf O O O O Hf O O O Hf O O O O Hf O O Pa O B O Pa B O O O O O Pa Pa O Pa O O O O Pa O O O O", "tags": "01110100000101101000111101010101000000001111011110100011100101011101100111221122212122111222121122112212222111121121112212121211122222121122112111111111111111111111111111", "positions_angstrom": [[0.079, 10.281, 7.398], [1.62, 1.668, 12.147], [6.779, 7.07, 12.196], [0.821, 3.483, 9.501], [1.404, 2.57, 7.194], [6.075, 3.248, 8.662], [5.028, 10.358, 6.762], [2.867, 2.865, 5.084], [10.083, 4.404, 7.417], [9.795, 4.608, 5.806], [2.537, 8.238, 8.166], [10.409, 3.503, 16.868], [1.362, 2.436, 5.572], [9.303, 9.668, 11.509], [4.177, 0.09, 10.596], [9.0, 10.304, 5.238], [7.716, 7.631, 10.976], [5.268, 10.115, 8.341], [1.043, 3.939, 7.994], [8.203, 4.44, 5.455], [8.618, 9.254, 9.038], [5.958, 8.345, 12.779], [8.568, 0.321, 16.149], [0.663, 9.116, 9.71], [4.459, 1.349, 6.458], [1.866, 6.98, 15.014], [0.972, 0.906, 5.182], [4.787, 8.051, 9.962], [0.024, 10.211, 5.76], [0.713, 5.578, 12.34], [4.045, 9.175, 6.229], [4.338, 1.686, 10.85], [6.815, 3.069, 7.238], [0.403, 8.743, 5.239], [2.076, 5.134, 7.599], [9.358, 0.05, 8.45], [3.682, 5.298, 7.821], [0.218, 3.483, 5.045], [10.279, 6.094, 5.356], [7.656, 1.917, 5.119], [4.412, 6.579, 10.59], [0.936, 8.103, 12.063], [7.675, 6.3, 13.276], [8.699, 2.937, 9.934], [0.621, 7.326, 5.979], [5.68, 6.092, 11.46], [2.834, 2.207, 11.164], [5.235, 9.605, 9.88], [6.683, 9.961, 10.542], [2.228, 7.192, 5.768], [0.412, 9.41, 11.3], [4.264, 2.882, 5.93], [7.805, 0.562, 5.984], [8.265, 0.832, 7.529], [7.934, 4.138, 10.72], [5.014, 2.318, 9.377], [6.72, 4.353, 9.58], [6.435, 10.212, 5.979], [4.238, 3.925, 7.187], [1.471, 6.674, 11.498], [4.31, 6.599, 7.067], [1.172, 6.604, 9.874], [3.308, 7.849, 6.777], [10.222, 2.479, 10.171], [1.109, 7.838, 8.84], [10.104, 1.008, 9.52], [7.058, 3.302, 5.667], [8.081, 9.125, 10.575], [4.124, 5.474, 9.367], [5.545, 3.432, 5.05], [0.199, 7.421, 7.563], [7.516, 3.577, 12.173], [9.773, 6.701, 20.17], [1.99, 1.767, 13.688], [4.345, 3.2, 22.3], [0.463, 3.203, 23.774], [6.012, 8.481, 19.67], [5.455, 9.382, 14.347], [5.76, 4.955, 21.817], [3.23, 4.95, 22.012], [2.904, -0.301, 23.822], [7.277, 0.49, 14.096], [7.008, 1.449, 23.4], [0.478, 5.13, 19.678], [8.482, 4.951, 22.012], [7.009, 8.449, 23.4], [6.715, 6.185, 16.247], [4.569, -0.277, 20.169], [8.961, 5.271, 11.083], [8.154, 6.699, 23.824], [5.714, 3.203, 23.772], [5.757, 1.453, 21.815], [3.579, 3.122, 18.364], [1.76, 8.448, 23.402], [0.64, 4.138, 14.38], [2.192, 4.704, 18.499], [1.759, 4.949, 23.403], [4.346, 6.701, 22.301], [3.979, 8.221, 14.933], [7.055, 9.107, 15.422], [1.759, 1.45, 23.4], [0.463, -0.297, 23.774], [5.256, 4.212, 14.098], [9.596, 3.2, 22.3], [9.595, 6.702, 22.3], [0.462, 6.705, 23.776], [0.508, 1.454, 21.817], [3.409, 3.323, 16.274], [9.745, -0.36, 20.125], [5.328, 4.83, 16.008], [6.284, 4.762, 19.752], [3.232, 8.449, 22.012], [10.242, 3.272, 20.104], [3.089, 1.573, 15.316], [8.155, -0.301, 23.823], [1.823, 6.731, 20.028], [8.505, -0.327, 18.351], [4.58, 3.24, 20.143], [2.904, 6.697, 23.825], [3.231, 1.452, 22.011], [7.273, 1.388, 18.053], [8.481, 8.451, 22.012], [3.206, -0.239, 18.474], [2.905, 3.199, 23.826], [2.041, 8.351, 18.097], [9.595, -0.299, 22.299], [7.132, -0.316, 19.924], [6.016, 1.414, 19.71], [7.991, 4.652, 18.072], [4.344, -0.299, 22.299], [5.712, -0.296, 23.773], [0.51, 4.955, 21.818], [8.481, 1.451, 22.01], [5.712, 6.704, 23.776], [0.553, 8.407, 19.61], [0.509, 8.454, 21.816], [9.725, 8.527, 18.05], [5.357, 2.003, 12.01], [7.01, 4.949, 23.402], [5.76, 8.453, 21.817], [7.085, 6.652, 19.498], [7.145, 3.073, 20.051], [8.155, 3.199, 23.825], [0.479, 1.369, 19.719], [1.717, -0.379, 19.817], [4.963, 4.805, 18.116], [8.513, 2.709, 16.945], [1.315, 0.127, 11.782], [7.72, -0.188, 15.242], [9.597, 5.936, 15.33], [3.326, 6.747, 18.512], [3.152, 7.211, 15.317], [3.685, 6.224, 16.223], [10.532, 5.99, 17.821], [4.534, 8.558, 18.253], [2.163, 1.871, 18.855], [9.838, 1.264, 18.104], [0.991, 5.178, 16.051], [8.299, 6.739, 17.555], [6.385, 3.084, 16.099], [9.383, 4.953, 13.353], [4.723, 0.81, 14.549], [2.619, 0.258, 16.597], [4.643, 6.712, 20.163], [7.206, 8.59, 17.96], [6.455, 2.553, 13.837], [3.109, 6.633, 11.534], [8.447, 3.249, 14.603], [4.626, 1.376, 18.166], [0.224, 2.443, 11.719]]}, "run_times": ["melt and quench of 2 cells with the learned potential PET-MAD, 64 runs (170 atoms): 2,174 to 5,826 s each on 4 vCPUs (AMD EPYC, Intel Xeon).", "r²SCAN relaxation, 128 runs (170 atoms): 224 to 2,794 s each on 16 vCPUs (AMD EPYC, Intel Xeon).", "HSE06 single point, 4 runs (170 atoms): 547 to 1,471 s each on 16 vCPUs (AMD EPYC, Intel Xeon)."]}